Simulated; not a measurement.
{"formula": "Sc5PtZn4", "space_group": "P4/mmm", "property": "orbital make-up of the electronic states", "method": {"name": "r²SCAN, with Löwdin's projections of the states", "program": "our DFT code", "known_error": "In our tests on 61 crystals, our DFT code and VASP agreed within 0.05 eV on a centre and 1 point on a share nine times in ten, but another choice of orbitals often changes a share by 10 to 60% of itself, and typically moves a centre by 0.1 eV, or by 0.3 for an early metal's d and 0.7 for a metal's p."}, "notes": ["Our DFT code projects the states on free atoms' orbitals, made orthogonal by Löwdin's method, and our own script averages over energy, so counts and shares are approximate.", "A shell's centre is the mean energy of the middle 80% of its filled states, over all its element's atoms, and its marks are the means around their 10% and 90% points. Its count includes its share of the bonds, so a formally empty shell has one too.", "In our tests against measurement (in arXiv:1505.05245 and arXiv:2007.11150), r²SCAN put the d states of Zn and Cd 1.6 to 3.2 eV too high.", "Energies are from the Fermi level, and states are counted down to −12 eV, or −17 for Sc 3d and Zn 3d. A shell may have gaps between its marks, so its centre is a mean and needn't be a level. Weight in a distant band can pull a mark far out, and the centre too.", "Densities of states are of both spins, and are converged to about 5%, except beside narrow peaks and in dips. Those at the Fermi level are averaged over about 0.1 eV, so beside a steep edge they take in its tail.", "The rest of the states lies in shells that aren't named, such as most elements' outer s, or in no orbital, as between the atoms. Most metals' empty p shells aren't projected on, so their neighbours' counts and shares take in part of that weight.", "The d shell of Sc is wide enough to take in part of the neighbours' states, so its weight in the filled states and at the Fermi level can be too high.", "These states are calculated without spin–orbit coupling, which would split Pt 5d."], "structure": {"cell": {"a": 3.33, "c": 16.498}, "sites": [["Sc", "1a", 0, 0, 0], ["Sc", "2g", 0, 0, 0.2022], ["Sc", "2g", 0, 0, 0.4041], ["Pt", "1d", 0.5, 0.5, 0.5], ["Zn", "2h", 0.5, 0.5, 0.1012], ["Zn", "2h", 0.5, 0.5, 0.301]], "relaxed_in": "r²SCAN", "starting_structure": "a calculated one from the Alexandria database"}, "values": {"filled_shells": {"Sc 3d": {"electrons_per_atom": 2.1, "centre_eV": -1.83, "lower_mark_eV": -4.9, "upper_mark_eV": -0.2}, "Pt 5d": {"electrons_per_atom": 9.0, "centre_eV": -3.89, "lower_mark_eV": -4.9, "upper_mark_eV": -2.5}, "Zn 3d": {"electrons_per_atom": 9.9, "centre_eV": -7.25, "lower_mark_eV": -7.4, "upper_mark_eV": -7.1}}, "states_at_the_fermi_level_per_eV_per_atom": 0.67, "mean_states_per_eV_per_atom_in_ranges_from_the_fermi_level": {"−1.5 to 0 eV": 0.63, "−0.3 to 0 eV": 0.62, "0 to 0.3 eV": 0.76, "0 to 1.5 eV": 0.85}, "shares_at_the_fermi_level_percent": {"Sc 3d": 73, "Pt 5d": 3, "Zn 3d": 1, "the rest": 23}, "states_at_the_fermi_level_per_eV_per_atom_of_its_element": {"Sc 3d": 0.98, "Pt 5d": 0.2, "Zn 3d": 0.019}}, "ground_state": {"method": "r²SCAN", "program": "our DFT code", "energy_above_hull_meV_per_atom": 12, "magnetic_order": "none"}, "notes_on_the_results": {"notes": ["Within 1.5 eV of the Fermi level the density of states, per eV and atom and averaged over about 0.1 eV, is highest (1.30) at +1.25 eV. Within 1.5 eV of the Fermi level it is lowest (0.55) at +0.65 eV."]}, "run_times": {"this_property": ["Our DFT code, r²SCAN single point with density of states (10 atoms, 363 k-points, 1,600-point k-mesh for the density of states): 16 s on 16 vCPUs (AMD EPYC)."]}}